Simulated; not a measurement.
{"formula": "KSbTe2S6", "space_group": "R3", "property": "Bader charges", "method": {"name": "r²SCAN+rVV10, with Bader's analysis of the density", "program": "our DFT code", "known_error": "In our tests on over 100 crystals, our DFT code's and VASP's mean charges of an element differed by 0.01 e in the median, and by about 0.3 e at most, in perchlorates, where our DFT code's match a calculation with all the electrons."}, "notes": ["Sites are numbered by element in the order of the structure's list, and are given only where an element's atoms differ by 0.05 e or more.", "A Bader charge is not an oxidation state: in a salt it's usually smaller, and in an alloy it also counts how the atoms share the space.", "Our own script averages the atoms' charges, and gives any maximum of the density on a bond between two like atoms of a non-metal or metalloid to those atoms.", "The values leave out spin–orbit coupling.", "The remaining notes are on the crystal's structure and ground state.", "The gap in r²SCAN+rVV10 is typically 20 to 30% too narrow, by our tests.", "With spin–orbit coupling a gap in r²SCAN+rVV10 is usually too narrow, so it needn't be nearer the real one than the gap without."], "values": {"mean_charges_e": {"K": 0.85, "Sb": 1.32, "Te": 1.24, "S": -0.78}, "charges_of_unlike_sites_e": {"Te1": 1.2, "Te2": 1.28}, "mean_basin_volumes_Å3": {"K": 22.1, "Sb": 21.9, "Te": 22.9, "S": 32.2}}, "structure": {"cell": {"a": 6.855, "c": 21.112}, "sites": [["K", "3a", 0, 0, 0], ["Sb", "3a", 0, 0, 0.4704], ["Te", "3a", 0, 0, 0.26], ["Te", "3a", 0, 0, 0.7893], ["S", "9b", 0.0043, 0.4313, 0.0604], ["S", "9b", 0.0287, 0.691, 0.8835]], "relaxed_in": "r²SCAN+rVV10", "starting_structure": "a calculated one from the Alexandria database"}, "ground_state": {"method": "r²SCAN+rVV10", "program": "our DFT code", "energy_above_hull_meV_per_atom": 59, "magnetic_order": "none"}, "run_times": {"this_property": ["Our DFT code, r²SCAN+rVV10 single point with Bader charges (10 atoms, 196 k-points): 9 s on 16 vCPUs (AMD EPYC)."]}}